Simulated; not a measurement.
{"title": "A matched pair for the selective deposition of Mo: Mo(NtBu)₂(NMe₂)₂, with aniline as the inhibitor, on Mo(110) and on SiO₂", "precursor": "Mo(NtBu)₂(NMe₂)₂ [bis(tert-butylimido)bis(dimethylamido)molybdenum]", "inhibitor": "aniline", "co-reactant": "H₂ [hydrogen]", "series": ["Selective deposition: each precursor, after aniline, on two surfaces. The first is bare Mo(110), and the second is amorphous SiO₂ with 4.1 OH per nm²", "Selective deposition: Mo(NtBu)₂(NMe₂)₂ [bis(tert-butylimido)bis(dimethylamido)molybdenum], after each inhibitor, on two surfaces. The first is bare Mo(110), and the second is amorphous SiO₂ with 4.1 OH per nm²"], "method": "Plane-wave PAW DFT, on periodic slabs. Learned potentials quenched any glass and proposed the poses and paths, and r²SCAN+rVV10 refined the lowest, so it gives the structures, bond lengths and charges. The other functionals' energies are single points on those structures, with hybrids only where the slab has a gap. A lower pose or path may exist, and only a few sorts of first reaction were searched. On a layer those were up to three sorts at what is left of the surface, and one attack on the inhibitor.", "known_errors": "Such calculations failed our test of whether they predict a measured selectivity. A kinetic rule, which we fixed beforehand, turned their energies into a call of growth on one surface, on the other, or with no selectivity. It was right for 22 of 50 published cases (44%), where always saying “no selectivity” is right for 25. Of the 25 selective cases it got 6 and had 3 backwards, and it called 9 of the other 25 selective. Where all the functionals agreed it was right for 19 of 38. On 24 further cases it got 11, as does that same guess. This tests the slabs, the energies and that rule together, and says nothing of any one energy's accuracy. The simpler comparisons of rates that are given here weren't tested themselves, and neither they nor the methods' agreement should be read as a forecast of whether or where a film grows. Each surface is one small, ideal patch, which is taken to stay as it is. A rate is that of the most reactive site that was found, however scarce, so a face with few such sites can seem as reactive as one with many. Steps, grain boundaries, dirt, later reactions, the precursor's decomposition in the gas and the growth of nuclei are left out, so a ratio of first steps' rates isn't a film's selectivity. This method's transition states missed our check against measurements: r²SCAN+rVV10 put 18 of 19, mostly of small molecules on silicon and metals, lower against the gas than experiments do, and was off by 0.38 eV on average (76% of their mean size, or 3.7 decades in a rate at 250 °C), and rev-vdW-DF2 by 0.30 eV (59%). A second check judged r²SCAN+rVV10's mean errors by pass marks that we fixed beforehand. Its measurements are mostly of small molecules, and its desorptions mostly of weakly bound ones, near 200 K. The 55 free-energy barriers to desorption from metals were 22% off, mostly too high, which passes, but is no better than guessing one value for all (rev-vdW-DF2 was 30% off, mostly too low, and misses). Without Au and Ag r²SCAN+rVV10's error is 32%, which would miss. The 31 on bare oxides and graphite were 18% off, which passes (rev-vdW-DF2 was 29% off, and misses). The 20 prefactors of desorption were 1.5 decades off, mostly too high, which only just passes, but is no better than guessing one value for all. The 16 free-energy barriers to a first reaction on metals were 26% off, mostly too low, which misses (rev-vdW-DF2 was 26% off, mostly too low, and misses). The 14 free-energy barriers to a layer's decomposition on metals were 51% off, mostly too high, which misses, and is no better than guessing one value for all (rev-vdW-DF2 was 50% off, and misses). The worst was four times too high, in a perfect layer that left its fragments no free site, and 3 more layers gave no value. The 10 chances that a precursor reacts at a collision were 4.2 decades off, too high in 8, which misses, and is no better than guessing one value for all (rev-vdW-DF2 was 4.0 decades off, too high in 8, and misses). About half of those references are our estimates from the dose that saturates a face, whereas the calculation is for its best site. The 12 chances that H₂ or CH₄ reacts at a collision with a metal were 1.6 decades off, too high in 12, which passes (rev-vdW-DF2 was 1.0 decades off, too high in 10, and passes). The 43 full layers' densities were 27% off, which misses. On metals the outcome was right for 42 of 43 molecules that react on heating, and 18 of 27 that leave whole, which misses. Another 5 of its slowest cases hadn't ended. No rate was checked for a precursor of Mo, Ru or Hf, on a native oxide, or for any precursor on a layer. The SiO₂ slab isn't in its lowest form. The values here count from the slab as it was prepared, unless they say otherwise.", "definitions": "Energies are electronic ones, in eV, with no zero-point term. A binding energy, a top and a reaction energy count from the surface and the molecule apart, and are negative where they lie lower. A reaction's top is its highest saddle, or what stands in for one, and its products may lie higher still. Its barrier is that top above the whole molecule's bound state, as it's given. No barrier was searched between that state and the gas or a path's start, so the desorption barrier is taken as the binding's size. A reaction's values are those of the site where its path was followed, and its product may lie lower at another. A table of the fastest reaction's rates takes each method's own fastest at each temperature. But on a layer each reaction's way in from the gas was followed too, and gives the top where it's the harder step. A layer's loss counts from the intact layer, with any co-reactant apart. It's that of one of the better-held molecules, so a weaker one may go sooner, and the last ones later. A method that has no value for it is given r²SCAN+rVV10's in the fates. Those and the uptakes are a freshly dosed layer's, before any co-reactant. A star marks what is bound to the surface, and ·H a molecule or ligand that has taken up a hydrogen.", "rates": {"about": "Rates are by transition-state theory, from each named method's energies on r²SCAN+rVV10's structures, with a value for each temperature. The spread is the range of the methods' logarithms. rev-vdW-DF2 and optB88-vdW are close kin, so their agreement shows little. Gases are ideal, with their translation, rigid rotation, symmetry number and spin. Calculated vibrations are r²SCAN+rVV10's harmonic ones, of the whole molecule and of the surface's light atoms that it engages. A small imaginary one counts as real, and any under 50 cm⁻¹ is raised to that. Estimated vibrations come from a rule of ours, which turns a gas's rigid motions into soft vibrations and is fitted to calculated ones, so their prefactors are only typical ones. On 919 calculated states, most of them outside that fit, it misses the free energy's thermal part by 12% on average (about 13-fold in a rate at 280 °C), and by far more with bulky ligands, so it's shifted to match a like calculated state where there is one. For a bulky precursor that is bonded or reacting on an insulator's layer, that shift instead comes from fits of ours to how tightly its structure is held, made on about 4,000 calculated states. With each face left out in turn, they miss those states' thermal part by 5% on average (about threefold in a rate at 250 °C). They're less sure in the most crowded states, and at a top that is no saddle. On a conductor's layer the same fits are used, and are less sure, since they were made on insulators. They're corrected there by half of their mean miss on the clean face, for that precursor or else for others. Every site is taken to cover 0.2 nm², to match the calculated one, to ignore its neighbours and to trap each molecule that strikes it while it's empty. Desorption follows from that by detailed balance. “At once” marks a constant over kT/h, about 10¹³ s⁻¹, where this theory fails and no spread is given. A reaction's rate is how fast an unreacted site is converted for good, if that were its only reaction. A product can fall back until its by-product leaves, or until a further step uses it up, which is assumed to take a second. Only the time that a site spends unreacted is counted, so a rate can exceed that step's. A reaction with no barrier, whose product lies below the bound molecule, is taken straight from the gas, with no wait as that molecule, so its rate is an upper limit. A layer's group that leaves as a molecule counts as lost only once it's in the gas. An H atom that splits off an arriving molecule on a metal is assumed not to return. The rate includes the wait for a molecule, so it can't exceed the collisions, and methods that all reach that limit may still differ on the barrier. Tunnelling, other conformers and a weakly bound molecule's free gliding are left out, so the spread isn't the whole error. These are single steps on an ideal face, and not rates of growth.", "celsius": [150, 250, 350], "pressures_Pa": {"precursor": 10, "inhibitor": 100, "co-reactant": 100}}, "surfaces": {"Mo(110)": {"is": "bare Mo(110)", "work_function_eV": {"r²SCAN+rVV10": 4.75}}, "SiO₂": {"is": "amorphous SiO₂ with 4.1 OH per nm²", "note": "This is one patch of 1.5 nm² of one glass, whose sites differ from each other and from other patches'. It has strained small rings, and hollows about 5 Å deep.", "slab's_band_edges_from_the_vacuum_eV": {"r²SCAN+rVV10": {"highest_filled": -8.15, "lowest_empty": -1.93}, "HSE06-D3(BJ)": {"highest_filled": -9.09, "lowest_empty": -1.75}}}}, "precursor_on_the_clean_surfaces": {"Mo(110)": {"whole_molecule": {"held_by": "4 bonds between its N and the face's Mo and 4 bonds between its Mo and the face's Mo", "shortest_distances_Å": {"its N to the face's Mo": 1.97, "its Mo to the face's Mo": 2.65}, "its_most_stretched_bond": "Mo–N, by 18%", "bader_charge_of_the_bound_molecule_e": -1.7, "binding_energy_eV": {"r²SCAN+rVV10": -5.3, "rev-vdW-DF2": -4.66, "optB88-vdW": -4.65, "spread": "0.65 eV (12%)"}, "vibrations": "calculated", "desorption": {"log10_prefactor_per_second_at_250_C": 24.0, "log10_rate_constant_per_second": {"r²SCAN+rVV10": [-39.7, -27.5, -19.2], "rev-vdW-DF2": [-32.1, -21.3, -14.1], "optB88-vdW": [-31.9, -21.2, -14.0], "spread": [7.8, 6.3, 5.2]}}}, "fastest_reaction_by_r²SCAN+rVV10_at_250_C": {"equation": "Mo(NtBu)₂(NMe₂)₂ → Mo(NtBu)(NMe₂)₂* + NtBu*", "sort": "scission of its Mo–NtBu bond", "lengths_at_its_top_Å": {"Mo–N, parting": 3.67}, "bader_charge_of_the_gas's_atoms_at_its_end_e": -1.91, "reaction_energy_eV": {"r²SCAN+rVV10": -6.19, "rev-vdW-DF2": -5.48, "optB88-vdW": -5.5, "spread": "0.71 eV (11%)"}, "vibrations": "calculated", "log10_prefactor_per_second_at_250_C": 13.8}, "other_reactions": [{"equation": "Mo(NtBu)₂(NMe₂)₂ → Mo(NtBu)₂(NMe₂)* + NMe₂*", "doubts": ["Some of these results are doubtful; see the notes after them."], "r²SCAN+rVV10": {"reaction_energy_eV": -5.79}, "notes_on_the_results": {"doubts": ["Its reaction energy is that of a lower form of the product, to which no way was calculated."]}}, {"equation": "Mo(NtBu)₂(NMe₂)₂ → C₁₂H₂₉MoN₄* + H*, by C–H scission", "doubts": ["Some of these results are doubtful; see the notes after them."], "r²SCAN+rVV10": {"reaction_energy_eV": -6.25}, "notes_on_the_results": {"doubts": ["Another proposed path, which might be lower, came to nothing in DFT.", "Its reaction energy is that of a lower form of the product, to which no way was calculated."]}}]}, "SiO₂": {"cell": "1.45 nm², 101 atoms before the gas, 1×1 k-points and 540 eV", "whole_molecule": {"held_by": "2 hydrogen bonds between its N and the face's H", "shortest_distances_Å": {"its N to the face's H": 1.77}, "bader_charge_of_the_bound_molecule_e": 0.15, "binding_energy_eV": {"r²SCAN+rVV10": -1.36, "rev-vdW-DF2": -1.24, "optB88-vdW": -1.6, "HSE06-D3(BJ)": -1.43, "ωB97M-V": -1.3, "spread": "0.36 eV (26%)"}, "vibrations": "calculated", "desorption": {"log10_prefactor_per_second_at_250_C": 21.2, "log10_rate_constant_per_second": {"r²SCAN+rVV10": [6.0, 8.9, 10.9], "rev-vdW-DF2": [7.5, 10.1, 11.9], "optB88-vdW": [3.1, 6.6, 8.9], "HSE06-D3(BJ)": [5.2, 8.3, 10.3], "ωB97M-V": [6.7, 9.5, 11.4], "spread": [4.4, 3.5, 3.0]}}}, "fastest_reaction_by_r²SCAN+rVV10_at_250_C": {"equation": "O–H* + Mo(NtBu)₂(NMe₂)₂ → O–Mo(NtBu)₂(NMe₂)* + HNMe₂", "doubts": ["Some of these results are doubtful; see the notes after them."], "sort": "exchange of its NMe₂ with the face's O–H", "reaction_energy_with_the_by_product_in_the_gas_eV": {"r²SCAN+rVV10": -1.48, "rev-vdW-DF2": -1.34, "optB88-vdW": -1.65, "HSE06-D3(BJ)": -1.62, "ωB97M-V": -1.53, "spread": "0.31 eV (21%)"}, "desorption_barrier_of_the_by_product_eV": {"r²SCAN+rVV10": 0.76, "rev-vdW-DF2": 0.64, "optB88-vdW": 0.73, "HSE06-D3(BJ)": 0.6, "ωB97M-V": 0.75, "spread": "0.16 eV (21%)"}, "vibrations": "calculated", "notes_on_the_results": {"doubts": ["No barrier was found on the path to its product, so its rate is an upper limit."]}}, "other_reactions": [{"equation": "O–H* + Mo(NtBu)₂(NMe₂)₂ → O–Mo(NtBu)(NHtBu)(NMe₂)₂*", "doubts": ["Some of these results are doubtful; see the notes after them."], "r²SCAN+rVV10": {"reaction_energy_eV": -1.75}, "notes_on_the_results": {"doubts": ["At 250 °C its product mostly falls back.", "Another proposed path, which might be lower, came to nothing in DFT."]}}]}}, "inhibitor_on_the_clean_surfaces": {"Mo(110)": {"whole_molecule": {"held_by": "10 bonds between its C and the face's Mo and 1 bond between its N and the face's Mo", "shortest_distances_Å": {"its C to the face's Mo": 2.2, "its N to the face's Mo": 2.3}, "its_most_stretched_bond": "C–C, by 5%", "bader_charge_of_the_bound_molecule_e": -0.97, "binding_energy_eV": {"r²SCAN+rVV10": -3.47, "rev-vdW-DF2": -3.16, "optB88-vdW": -2.94, "spread": "0.53 eV (15%)"}, "vibrations": "calculated", "desorption": {"log10_prefactor_per_second_at_250_C": 19.2, "log10_rate_constant_per_second": {"r²SCAN+rVV10": [-22.3, -14.3, -9.0], "rev-vdW-DF2": [-18.6, -11.3, -6.4], "optB88-vdW": [-16.0, -9.2, -4.7], "spread": [6.3, 5.1, 4.3]}}}, "fastest_reaction_by_r²SCAN+rVV10_at_250_C": {"equation": "aniline → NHPh* + H*, by N–H scission", "doubts": ["Some of these results are doubtful; see the notes after them."], "sort": "scission of its N–H bond", "lengths_at_its_top_Å": {"N–H, parting": 1.4}, "bader_charge_of_the_gas's_atoms_at_its_end_e": -1.69, "reaction_energy_eV": {"r²SCAN+rVV10": -3.72, "rev-vdW-DF2": -3.34, "optB88-vdW": -3.16, "spread": "0.56 eV (15%)"}, "vibrations": "calculated", "log10_prefactor_per_second_at_250_C": 13.4, "notes_on_the_results": {"doubts": ["By r²SCAN+rVV10 at 250 °C its H could return within a second, so its rate holds only if that H is carried off.", "Its reaction energy is that of a lower form of the product, to which no way was calculated."]}}, "other_reactions": [{"equation": "aniline → C₆H₆N* + H*, by C–H scission", "r²SCAN+rVV10": {"reaction_energy_eV": -3.48}}]}, "SiO₂": {"cell": "1.45 nm², 101 atoms before the gas, 1×1 k-points and 540 eV", "whole_molecule": {"held_by": "1 hydrogen bond between its N and the face's H", "shortest_distances_Å": {"its N to the face's H": 1.73}, "bader_charge_of_the_bound_molecule_e": 0.11, "binding_energy_eV": {"r²SCAN+rVV10": -1.13, "rev-vdW-DF2": -1.03, "optB88-vdW": -1.3, "HSE06-D3(BJ)": -1.16, "ωB97M-V": -1.17, "spread": "0.27 eV (24%)"}, "vibrations": "calculated", "desorption": {"log10_prefactor_per_second_at_250_C": 17.4, "log10_rate_constant_per_second": {"r²SCAN+rVV10": [5.1, 7.5, 9.0], "rev-vdW-DF2": [6.3, 8.5, 9.9], "optB88-vdW": [3.1, 5.8, 7.7], "HSE06-D3(BJ)": [4.7, 7.2, 8.8], "ωB97M-V": [4.7, 7.1, 8.7], "spread": [3.2, 2.7, 2.2]}}}, "fastest_reaction_by_r²SCAN+rVV10_at_250_C": {"equation": "OH* + aniline → NHPh* + H₂O", "doubts": ["Some of these results are doubtful; see the notes after them."], "sort": "condensation of its N–H with the face's O–H group", "lengths_at_its_top_Å": {"N–H, parting": 1.34, "O–H, parting": 1.34, "Si–N, forming": 1.85, "H–O, forming": 1.18}, "desorption_barrier_of_the_by_product_eV": {"r²SCAN+rVV10": 0.5, "rev-vdW-DF2": 0.38, "optB88-vdW": 0.46, "HSE06-D3(BJ)": 0.39, "ωB97M-V": 0.47, "spread": "0.12 eV (24%)"}, "vibrations": "calculated", "log10_prefactor_per_second_at_250_C": 11.8, "notes_on_the_results": {"doubts": ["An approximate top stands in for its transition state, so its rate is rough.", "Its top is a saddle that a separate search of ours found, and wasn't converged again here."]}}, "other_reactions": [{"equation": "aniline → NHPh* + H*, by N–H scission, opening one of the face's Si–O bonds", "r²SCAN+rVV10": {"reaction_energy_eV": -0.46}, "notes_on_the_results": {"doubts": ["At 250 °C its product mostly falls back."]}}]}}, "inhibitor_layers": {"Mo(110)": {"form": "a layer of C₆H₆N from aniline, held by N–Mo and C–Mo bonds (aniline → C₆H₆N* + ½ H₂)", "molecules_in_the_cell": 4, "molecules_per_nm2": 2.6, "height_Å": 2.8, "bonds_to_the_face": {"N–Mo": {"for_each_molecule": 2.2, "mean_Å": 2.29}, "C–Mo": {"for_each_molecule": 9.5, "mean_Å": 2.43}}, "share_of_the_face_hidden_from_above": 0.93, "widest_opening_from_above_Å": 1.1, "widest_opening_with_one_missing_Å": 4.7, "energy_of_adding_the_first_eV": {"r²SCAN+rVV10": -3.3, "rev-vdW-DF2": -3.06, "optB88-vdW": -2.84, "spread": "0.46 eV (14%)"}, "loss_by_H₂": {"equation": "C₆H₆N* + H₂ → aniline + H*", "doubts": ["Some of these results are doubtful; see the notes after them."], "note": "In r²SCAN+rVV10 its top is crossed far faster than this, and the rate is set by the escape of what leaves.", "reaction_energy_with_the_by_product_adsorbed_eV": {"r²SCAN+rVV10": -0.27, "rev-vdW-DF2": -0.11, "optB88-vdW": -0.04, "spread": "0.23 eV (85%)"}, "reaction_energy_with_the_by_product_in_the_gas_eV": {"r²SCAN+rVV10": 2.42, "rev-vdW-DF2": 2.2, "optB88-vdW": 2.02, "spread": "0.40 eV (17%)"}, "the_same_with_the_product_settled_to_a_lower_form_which_the_rates_do_not_use_eV": {"r²SCAN+rVV10": 2.03, "rev-vdW-DF2": 1.83, "optB88-vdW": 1.66, "spread": "0.37 eV (18%)"}, "vibrations": "calculated", "notes_on_the_results": {"doubts": ["A stretch of its way has no located saddle, and a higher one may lie there.", "One of its bonds parts where no saddle was located, so its saddle is that of another stage.", "The layer is crowded, in that its weakest molecule gains 0.5 eV less than a lone one in r²SCAN+rVV10. Any one molecule's loss can relieve that, so a fast loss may only thin the layer."]}}}, "SiO₂": {"form": "a layer of C₆H₆N from aniline, held by N–Si bonds, in place of some of the face's OH (aniline + OH* → C₆H₆N* + H₂O)", "molecules_in_the_cell": 5, "molecules_per_nm2": 3.4, "height_Å": 3.9, "bonds_to_the_face": {"N–Si": {"mean_Å": 1.7}}, "hydrogen_bonds": {"the face's O–H to its N": {"for_each_molecule": 0.2, "mean_Å": 1.78}, "its N–H to the face's O": {"for_each_molecule": 0.2, "mean_Å": 2.17}}, "share_of_the_face_hidden_from_above": 0.81, "widest_opening_from_above_Å": 3.2, "widest_opening_with_one_missing_Å": 4.3, "energy_of_adding_the_first_eV": {"r²SCAN+rVV10": 0.11, "rev-vdW-DF2": 0.12, "optB88-vdW": -0.07, "HSE06-D3(BJ)": -0.05, "ωB97M-V": 0.0, "spread": "0.19 eV (173%)"}, "notes_on_the_results": {"doubts": ["By r²SCAN+rVV10 this form wouldn't be taken up in 100 s at 100 Pa and then stay for a second, between 100 and 300 °C, so the layer may not form.", "At 200 °C, with the inhibitor at 100 Pa and what it gives off at 0.1 Pa, this layer's free energy is about 0.4 eV a cell above that of a layer of 1 molecule, by r²SCAN+rVV10 and a lone molecule's thermal terms. So it would fill only with more of the inhibitor, or less of that gas."]}}}, "precursor_on_a_full_layer": {"Mo(110)": {"not_searched": ["The clean face's reaction Mo(NtBu)₂(NMe₂)₂ → C₁₂H₂₉MoN₄* + H*, by C–H scission wasn't searched here."], "whole_molecule": {"held_by": "no bond or hydrogen bond, going by distances", "shortest_distances_Å": {"its N to an inhibitor's H": 2.53}, "height_of_its_Mo_above_the_undisturbed_layer's_highest_heavy_atom_Å": 3.7, "bader_charge_of_the_bound_molecule_e": 0.0, "binding_energy_eV": {"r²SCAN+rVV10": -0.95, "rev-vdW-DF2": -0.76, "optB88-vdW": -1.09, "spread": "0.33 eV (35%)"}, "vibrations": "estimated", "desorption": {"log10_prefactor_per_second_at_250_C": 19.7, "log10_rate_constant_per_second": {"r²SCAN+rVV10": [9.7, 11.7, 12.9], "rev-vdW-DF2": [11.9, "at once", "at once"], "optB88-vdW": [8.1, 10.3, 11.8], "spread": [3.8, null, null]}}}}, "SiO₂": "It wasn't calculated, since this layer isn't shown to stay at any of these temperatures, by any of the methods."}, "precursor_on_a_layer_with_one_molecule_missing": {"Mo(110)": {"not_searched": ["The clean face's reaction Mo(NtBu)₂(NMe₂)₂ → C₁₂H₂₉MoN₄* + H*, by C–H scission wasn't searched here."], "whole_molecule": {"held_by": "no bond or hydrogen bond, going by distances", "shortest_distances_Å": {"its H to the face's Mo": 2.41}, "height_of_its_Mo_above_the_undisturbed_layer's_highest_heavy_atom_Å": 2.9, "bader_charge_of_the_bound_molecule_e": -0.07, "binding_energy_eV": {"r²SCAN+rVV10": -1.15, "rev-vdW-DF2": -0.91, "optB88-vdW": -1.21, "spread": "0.30 eV (26%)"}, "vibrations": "estimated", "desorption": {"log10_prefactor_per_second_at_250_C": 19.7, "log10_rate_constant_per_second": {"r²SCAN+rVV10": [7.4, 9.8, 11.3], "rev-vdW-DF2": [10.2, 12.1, "at once"], "optB88-vdW": [6.6, 9.1, 10.8], "spread": [3.6, 3.0, null]}}}, "fastest_reaction_by_r²SCAN+rVV10_at_250_C": {"equation": "[C₆H₆N]* + Mo(NtBu)₂(NMe₂)₂ → NMe₂* + [C₆H₆N]Mo(NtBu)₂(NMe₂)*, where the inhibitor's group is in square brackets", "doubts": ["Some of these results are doubtful; see the notes after them."], "sort": "an attack at the N that anchors the inhibitor, with a ligand going to the face's Mo", "lengths_at_its_top_Å": {"Mo–N, parting": 2.82, "Mo–N, forming": 2.15}, "reaction_energy_eV": {"r²SCAN+rVV10": -1.76, "rev-vdW-DF2": -1.52, "optB88-vdW": -1.88, "spread": "0.36 eV (20%)"}, "vibrations": "estimated", "log10_prefactor_per_second_at_250_C": 10.4, "notes_on_the_results": {"doubts": ["By r²SCAN+rVV10 at 250 °C its product mostly falls back, so its rate rests on the assumed further step, and would be higher if that is quicker.", "Its saddle wasn't followed down to the reactants and the products."]}}, "other_reactions": [{"equation": "Mo(NtBu)₂(NMe₂)₂ → Mo(NtBu)(NMe₂)₂* + NtBu*", "r²SCAN+rVV10": {"reaction_energy_eV": 0.36}, "notes_on_the_results": {"doubts": ["At 250 °C its product mostly falls back."]}}, {"equation": "Mo(NtBu)₂(NMe₂)₂ → Mo(NtBu)₂(NMe₂)* + NMe₂*", "doubts": ["Some of these results are doubtful; see the notes after them."], "r²SCAN+rVV10": {"reaction_energy_eV": -1.22}, "notes_on_the_results": {"doubts": ["At 250 °C its product mostly falls back.", "Its saddle wasn't followed down to the reactants and the products.", "Its product has a MoC₁₀H₂₄N₃ with no bond to the face or the layer. Whether that would stay wasn't calculated."]}}]}, "SiO₂": "It wasn't calculated, since this layer isn't shown to stay at any of these temperatures, by any of the methods."}, "comparison": {"about": "These are calculated steps on ideal slabs, and no forecast of whether or where a film grows, even where the methods agree. A rule that we built on such steps called 22 of 50 published cases of selective deposition rightly (44%), where always saying “no selectivity” gets 25. What follows comes from the same states as the rates above. The precursor's uptake is how often an empty site gains it for at least a second. Where the bound molecule stays that long, every collision is assumed to count, less any that a calculated saddle before that state turns back. Otherwise it's the collisions times the chance of its likeliest reaction that leaves its central atom there. It has a range where a product can fall back or carry that atom off, or where the whole molecule, if it ignored its neighbours, would fill most sites but leaves within a second, as the further step that uses that state up takes a second or no time. Where r²SCAN+rVV10 has a by-product leave within that second, its calculated exit is the further step, and gives no range. By our own criterion the inhibitor stays where a lone molecule takes the layer's form within 100 s at 100 Pa, and then can't return to the gas within a second. A form that loses an H to a metal, or an acidic one to a bare metallic nitride's N or a metal's adsorbed O (whose hop to the metal is assumed), stays instead unless it's over 0.2 eV uphill in free energy, with that H adsorbed or gone as H₂ at 0.1 Pa, and always where we lack the H's energy. The layer is then taken to be complete, unless heat removes one of its molecules, or takes one over the top of a scission on a metal (other than a β hydrogen's), within a second, which may only thin it, and the precursor then has no rate. Nor has it where a form that wouldn't last crosses such a top, or loses one of two fragments other than H, sooner than it returns to the gas. Otherwise, where no form stays the surface is taken to be clean, though a few molecules may still break there, and where only another form does, whose layer wasn't calculated, the precursor has no rate. A layer is full by our own cut-off on what a further molecule gains, and a missing molecule's site is as it was before the inhibitor came. Further bonds, cross-links and reactions of a molecule's leftover ligands are left out, and only a few sorts of loss were searched. A form that has given off a by-product is assumed not to return, though on a hydroxylated oxide it might, by taking a neighbouring OH's proton.", "the_inhibitor's_fate": {"Mo(110)": {"note": "These leave out its decomposition, which has no calculated rate.", "r²SCAN+rVV10": ["stays unless it decomposes", "stays unless it decomposes", "stays unless it decomposes"], "rev-vdW-DF2": ["stays unless it decomposes", "stays unless it decomposes", "stays unless it decomposes"], "optB88-vdW": ["stays unless it decomposes", "stays unless it decomposes", "stays unless it decomposes"]}, "SiO₂": {"r²SCAN+rVV10": ["reacts too slowly to stay", "reacts too slowly to stay", "reacts too slowly to stay"], "rev-vdW-DF2": ["reacts too slowly to stay", "reacts too slowly to stay", "reacts too slowly to stay"], "optB88-vdW": ["reacts too slowly to stay", "reacts too slowly to stay", "reacts too slowly to stay"], "HSE06-D3(BJ)": ["reacts too slowly to stay", "reacts too slowly to stay", "reacts too slowly to stay"], "ωB97M-V": ["reacts too slowly to stay", "reacts too slowly to stay", "reacts too slowly to stay"]}}, "log10_of_the_precursor's_uptake_on_Mo(110)_over_that_on_SiO₂": {"without the inhibitor": {"r²SCAN+rVV10": [0.0, 0.0, 0.0], "rev-vdW-DF2": [0.0, 0.0, 0.0], "optB88-vdW": [0.0, 0.0, 0.0], "spread": [0.0, 0.0, 0.0]}}, "at_250_C": {"the inhibitor": "By r²SCAN+rVV10, on Mo(110) the inhibitor stays unless it decomposes, and on SiO₂ it reacts too slowly to stay. On Mo(110) no rate is given for the layer's loss by heat. On SiO₂ the inhibitor would react in about 10^4.9 s, so a longer dose or a slightly lower barrier would leave some of it. On SiO₂ the inhibitor's own barrier is rough, as its top is no saddle. The film's own surface is like Mo(110), so in this model further doses of the inhibitor would fare on the film as they do there.", "without the inhibitor": "By r²SCAN+rVV10, on Mo(110) the precursor binds by 5.3 eV and stays, and is assumed to be taken up at every collision, which is an upper limit, as any barrier on its way in is left out. On SiO₂ the precursor is taken up by reacting (O–H* + Mo(NtBu)₂(NMe₂)₂ → O–Mo(NtBu)₂(NMe₂)* + HNMe₂), at about 10^4 s⁻¹. On SiO₂ DFT didn't search for a barrier on the way to that path's start, so the rate may be too high. Its calculated uptake is within tenfold on the two by all 3 methods. It's over 1 s⁻¹ on both by all 3 methods."}}, "run_times": {"about": "Measured hours of all the calculations that this pair draws on, most of which other records share. A card is a GPU.", "programs": ["dft", "dft", "PET-MAD-S 1.6.0", "simple-dftd3 1.7"], "r²SCAN+rVV10": {"core_hours": 2409.18, "card_hours": 1.03}, "rev-vdW-DF2": {"core_hours": 216.29}, "optB88-vdW": {"core_hours": 205.66}, "HSE06-D3(BJ)": {"core_hours": 2.69, "card_hours": 0.13}, "ωB97M-V": {"core_hours": 6.92, "card_hours": 0.24}, "searches, and other runs": {"core_hours": 588.59, "card_hours": 0.28}}}